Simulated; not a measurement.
{"formula": "MnSn4Te5", "space_group": "I4", "property": "relaxed structure and formation energy", "method": {"name": "r²SCAN+rVV10", "program": "our DFT code", "known_error": "On compounds with a large volume per atom in our tests, it missed measured formation enthalpies by 0.06 eV per atom and volumes by 1.7% on average. Its competing phases and elements may have used any of our builds. Put on one zero, their energies agreed within 0.13 meV per atom in nine of ten, but about one magnetic run in fifty ended in another state."}, "notes": ["A learned potential took the relaxation's first steps, and DFT finished it. No distortion of lower symmetry was looked for, except any that an order of spins or orbitals brings, so the crystal may be unstable against one.", "The values with spin–orbit coupling rest on a further run, with no atom moved and the spins started along c. All the others leave it out. In our tests on six compounds, our DFT code and VASP differed by 0.01 eV per atom on average in the coupling's effect on the formation energy.", "The hull is built from a list of measured and predicted phases of these elements, in the same method. Most of those were relaxed by a learned potential and then loosely by DFT, which in a few left the potential's cell as it was.", "In our tests the cohesive energies of 22 transition metals missed by 0.4 eV per atom on average, and a compound carries its elements' errors in proportion.", "A label such as Te1 counts that element's sites, in the structure's order.", "The formation energy is relative to antiferromagnetic δ-Mn (lower in r²SCAN+rVV10 than its usual form), grey Sn and trigonal Te.", "Our list of phases has no other structure of this formula, so none was compared.", "Its gap is called direct or indirect in the zone of the magnetic cell, which is twice as large as the crystal's primitive cell and folds its bands.", "r²SCAN+rVV10 can choose the wrong magnetic order, or give one to a crystal that really has none."], "caution": "Some of these results are doubtful; see the notes after them.", "structure": {"cell": {"a": 9.836, "c": 6.28}, "sites": [["Mn", "2a", 0, 0, 0], ["Sn", "8c", 0.0987, 0.299, 0.5208], ["Te", "2a", 0, 0, 0.5327], ["Te", "8c", 0.0948, 0.2834, 0.0279]], "relaxed_in": "r²SCAN+rVV10", "before_relaxation": {"source": "a calculated one from the Alexandria database", "space_group": "I4", "cell": {"a": 9.91, "c": 6.366}, "sites": [["Mn", "2a", 0, 0, 0], ["Sn", "8c", 0.0971, 0.2998, 0.5363], ["Te", "2a", 0, 0, 0.5547], ["Te", "8c", 0.0946, 0.2796, 0.0435]]}}, "values": {"formation_energy_eV_per_atom": -0.311, "energy_above_hull_meV_per_atom": 30, "cohesive_energy_eV_per_atom": 3.3, "band_gap_eV": 0.24, "gap_is_direct": false, "least_direct_gap_eV": 0.43, "density_g_per_cm3": 6.38, "volume_Å3_per_atom": 30.38, "magnetic_order": "antiferromagnetic", "kind_of_order_is_decided_in_this_method": true, "net_moment_μB_per_formula_unit": 0.0, "formation_energy_with_spin_orbit_eV_per_atom": -0.298, "band_gap_with_spin_orbit_eV": 0.19, "dimensions_of_bonding": 3, "is_polar": true, "nearest_neighbours_Å": {"Mn–Te": 2.93, "Sn–Te": 3.1}, "neighbours": {"Mn": "6 Te (1 at 2.93, 4 at 2.95 and 1 at 3.35 Å) [MnTe₆ octahedron, uneven bonds, angles 87 to 93°]", "Sn": "6 Te at 3.10 to 3.27 Å [SnTe₆ octahedron, angles 83 to 94°]", "Te1": "2 Mn at 2.93 and 3.35 Å and 4 Sn at 3.10 Å", "Te2": "1 Mn at 2.95 Å and 5 Sn at 3.10 to 3.27 Å"}, "lowest_mixture_of_other_formulas": [{"formula": "SnTe", "space_group": "Fm-3m", "share_of_atoms": 0.8, "formation_energy_eV_per_atom": -0.283, "structure_is_from": "the Materials Project"}, {"formula": "MnTe", "space_group": "P4/nmm", "share_of_atoms": 0.2, "formation_energy_eV_per_atom": -0.568, "structure_is_from": "our own calculations"}], "energy_above_that_mixture_meV_per_atom": 30}, "notes_on_the_results": {"notes": ["Through its 6 Te, Mn shares edges with 12 Sn, and corners with 2 Mn (Mn–Te–Mn 180°) and 4 Sn. Through its 6 Te, Sn shares edges with 3 Mn and 9 Sn, and corners with 1 Mn and 5 Sn (Sn–Te–Sn 173 to 177°).", "The MnTe in the mixture lies 12 meV per atom below its usual form, which is in space group P6_3/mmc (COD 1537607).", "Spin–orbit coupling changes the gap by at most a third, and on average narrows the direct gaps by under a third of the least one, so the bands are taken not to be inverted by it. Its band edges weren't searched for again with spin–orbit coupling, so its gap with that may be too wide.", "Calculated moments can open a gap as narrow as this crystal's in one that is really a metal, as r²SCAN's do in TaSe₂, though a real gap may also be wider."]}, "run_times": {"relaxation_and_ground_state": ["The learned potential PET-OMat, first guess at the structure, which DFT may not use (10 atoms): 12 s on 4 vCPUs (Intel Xeon).", "Our DFT code, r²SCAN+rVV10 single point (10 atoms, 32 k-points, spin-polarised): 15 s on 4 vCPUs (AMD EPYC).", "Our DFT code, r²SCAN+rVV10 single point, 9 runs (spin-polarised): from 11 s (10 atoms, 108 k-points, light settings) to 2.1 min (20 atoms, 180 k-points) on 16 vCPUs (AMD EPYC), summing to 5.0 min.", "Our DFT code, r²SCAN+rVV10 relaxation, 2 runs (10 atoms, spin-polarised): 21 s (160 k-points, 4 steps) and 23 s (81 k-points, 7 steps) on 16 vCPUs (AMD EPYC).", "Our DFT code, r²SCAN+rVV10 single point with band energies, 5 runs (20 atoms, spin-polarised): from 34 s (24 k-points, bands at 15 k-points) to 5.3 min (180 k-points, bands at 155 k-points) on 16 vCPUs (AMD EPYC), summing to 17 min.", "Our DFT code, r²SCAN+rVV10+SOC single point with band energies (20 atoms, 24 k-points, bands at 15 k-points): 9.3 min on 16 vCPUs (AMD EPYC).", "Together these used 8.5 vCPU-hours."]}}